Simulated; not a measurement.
{"formula": "ZrAuZn4", "space_group": "P6/mmm", "property": "Bader charges", "method": {"name": "r²SCAN, with Bader's analysis of the density", "program": "our DFT code", "known_error": "In our tests on over 100 crystals, our DFT code's and VASP's mean charges of an element differed by 0.01 e in the median, and by about 0.3 e at most, in perchlorates, where our DFT code's match a calculation with all the electrons."}, "notes": ["A Bader charge is not an oxidation state: in a salt it's usually smaller, and in an alloy it also counts how the atoms share the space.", "Our own script averages the atoms' charges, and gives any maximum of the density on a bond between two like atoms of a non-metal or metalloid to those atoms.", "Electrons between the atoms, as in an electride, count as an atom's unless the density has a maximum there.", "The values leave out spin–orbit coupling."], "values": {"mean_charges_e": {"Zr": 1.47, "Au": -0.94, "Zn": -0.13}, "mean_basin_volumes_Å3": {"Zr": 14.8, "Au": 22.0, "Zn": 14.8}}, "structure": {"cell": {"a": 4.291, "c": 6.012}, "sites": [["Zr", "1a", 0, 0, 0], ["Au", "1b", 0, 0, 0.5], ["Zn", "4h", "1/3", "2/3", 0.2559]], "relaxed_in": "r²SCAN", "starting_structure": "a calculated one from the Alexandria database"}, "ground_state": {"method": "r²SCAN", "program": "our DFT code", "energy_above_hull_meV_per_atom": 13, "magnetic_order": "none"}, "run_times": {"this_property": ["Our DFT code, r²SCAN single point with Bader charges (6 atoms, 1,152 k-points): 17 s on 4 vCPUs (AMD EPYC)."]}}